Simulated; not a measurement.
{"formula": "Zr2BiTe", "space_group": "P2_1/c", "property": "Bader charges", "method": {"name": "r²SCAN+rVV10, with Bader's analysis of the density", "program": "our DFT code", "known_error": "In our tests on over 100 crystals, our DFT code's and VASP's mean charges of an element differed by 0.01 e in the median, and by about 0.3 e at most, in perchlorates, where our DFT code's match a calculation with all the electrons."}, "notes": ["Sites are numbered by element in the order of the structure's list, and are given only where an element's atoms differ by 0.05 e or more.", "A Bader charge is not an oxidation state: in a salt it's usually smaller, and in an alloy it also counts how the atoms share the space.", "Our own script averages the atoms' charges, and gives any maximum of the density on a bond between two like atoms of a non-metal or metalloid to those atoms.", "Electrons between the atoms, as in an electride, count as an atom's unless the density has a maximum there.", "The values leave out spin–orbit coupling."], "values": {"mean_charges_e": {"Zr": 1.26, "Bi": -1.25, "Te": -1.27}, "charges_of_unlike_sites_e": {"Zr1": 1.22, "Zr2": 1.29}, "mean_basin_volumes_Å3": {"Zr": 17.4, "Bi": 34.1, "Te": 32.4}}, "structure": {"cell": {"a": 7.816, "b": 7.223, "c": 7.186, "beta": 90.06}, "sites": [["Zr", "4e", 0.1181, 0.1884, 0.4949], ["Zr", "4e", 0.3642, 0.6917, 0.0044], ["Bi", "4e", 0.3776, 0.08, 0.2048], ["Te", "4e", 0.1237, 0.5755, 0.2939]], "relaxed_in": "r²SCAN+rVV10", "starting_structure": "a calculated one from the Alexandria database"}, "ground_state": {"method": "r²SCAN+rVV10", "program": "our DFT code", "energy_above_hull_meV_per_atom": 60, "magnetic_order": "none"}, "run_times": {"this_property": ["Our DFT code, r²SCAN+rVV10 single point with Bader charges (16 atoms, 240 k-points): 31 s on 16 vCPUs (Intel Xeon)."]}}